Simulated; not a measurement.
{"formula": "SrYAuSe3", "space_group": "C2/m", "property": "relaxed structure and formation energy", "method": {"name": "r²SCAN+rVV10", "program": "dft"}, "notes": ["A learned potential took the relaxation's first steps, and DFT finished it. No distortion of lower symmetry was looked for, except any that an order of spins or orbitals brings, so the crystal may be unstable against one.", "The hull is built from a list of measured and predicted phases of these elements, in the same method. Most of those were relaxed by a learned potential and then loosely by DFT, which in a few left the potential's cell as it was.", "In our tests the cohesive energies of 22 transition metals missed by 0.4 eV per atom on average, and a compound carries its elements' errors in proportion.", "A label such as Se1 counts that element's sites, in the structure's order.", "The formation energy is relative to fcc Sr (ferromagnetic in r²SCAN+rVV10, unlike the real metal; the moments lower that metal by about 8 meV per Sr atom), hcp Y (ferromagnetic in r²SCAN+rVV10, unlike the real metal; the moments lower that metal by about 40 meV per Y atom), fcc Au and trigonal Se.", "Our list of phases has no other structure of this formula, so none was compared."], "caution": "Some of these results are doubtful; see the notes after them.", "structure": {"cell": {"a": 18.302, "b": 4.072, "c": 8.402, "beta": 101.43}, "sites": [["Sr", "4i", 0.1272, 0, 0.5777], ["Y", "4i", 0.1639, 0, 0.0924], ["Au", "4i", 0.4541, 0, 0.7843], ["Se", "2a", 0, 0, 0], ["Se", "2d", 0, 0.5, 0.5], ["Se", "4i", 0.3133, 0, 0.66], ["Se", "4i", 0.3256, 0, 0.1387]], "relaxed_in": "r²SCAN+rVV10", "before_relaxation": {"source": "a calculated one from the Open Quantum Materials Database", "space_group": "C2/m", "cell": {"a": 18.389, "b": 4.089, "c": 8.474, "beta": 101.35}, "sites": [["Sr", "4i", 0.1271, 0, 0.5795], ["Y", "4i", 0.1645, 0, 0.0938], ["Au", "4i", 0.4546, 0, 0.7846], ["Se", "2a", 0, 0, 0], ["Se", "2d", 0, 0.5, 0.5], ["Se", "4i", 0.3127, 0, 0.6585], ["Se", "4i", 0.3255, 0, 0.1374]]}}, "values": {"formation_energy_eV_per_atom": -1.658, "energy_above_hull_meV_per_atom": 85, "cohesive_energy_eV_per_atom": 4.69, "band_gap_eV": 0.1, "gap_is_direct": true, "least_direct_gap_eV": 0.1, "density_g_per_cm3": 6.61, "volume_Å3_per_atom": 25.57, "magnetic_order": "none", "formation_energy_with_spin_orbit_eV_per_atom": -1.65, "band_gap_with_spin_orbit_eV": 0.0, "states_at_fermi_level_with_spin_orbit_per_eV_per_atom": 0.002, "dimensions_of_bonding": 3, "is_polar": false, "nearest_neighbours_Å": {"Au–Se": 2.58, "Y–Se": 2.85, "Sr–Se": 3.06}, "neighbours": {"Sr": "7 Se at 3.06 to 3.34 Å", "Y": "6 Se at 2.85 to 2.95 Å and 2 Au at 3.28 Å [YSe₆ octahedron, angles 84 to 101°]", "Au": "4 Se (1 at 2.58, 1 at 2.68 and 2 at 2.74 Å) and 2 Y at 3.28 Å [AuSe₄ tetrahedron, angles 96 to 119°]", "Se1": "4 Au at 2.74 Å and 2 Y at 2.95 Å", "Se2": "2 Au at 2.68 Å (180° apart) and 4 Sr at 3.06 Å", "Se3": "1 Au at 2.58 Å, 2 Y at 2.88 Å and 3 Sr (2 at 3.19 and 1 at 3.34 Å)", "Se4": "3 Y (2 at 2.85 and 1 at 2.91 Å) and 2 Sr at 3.12 Å"}, "shortest_distances_of_other_pairs_Å": {"Au–Au": 3.68, "Sr–Au": 3.72}, "lowest_mixture_of_other_formulas": [{"formula": "SrY2Se4", "space_group": "Pnma", "share_of_atoms": 0.583, "formation_energy_eV_per_atom": -2.282, "structure_is_from": "the Materials Project"}, {"formula": "AuSe", "space_group": "C2/m", "share_of_atoms": 0.167, "formation_energy_eV_per_atom": -0.088, "structure_is_from": "the Materials Project"}, {"formula": "SrSe", "space_group": "Fm-3m", "share_of_atoms": 0.167, "formation_energy_eV_per_atom": -2.388, "structure_is_from": "the Materials Project"}, {"formula": "Au", "share_of_atoms": 0.083}], "energy_above_that_mixture_meV_per_atom": 85}, "notes_on_the_results": {"notes": ["The values with spin–orbit coupling rest on a further run, with no atom moved. All the others leave it out. The states at the Fermi level that it has with the coupling are averaged over about 0.1 eV, and the mesh of k-points doesn't resolve so few.", "With a gap as narrow as this crystal's, r²SCAN+rVV10 can put the wrong valley lowest, as it does in Ge.", "Through its 7 Se, Sr shares faces with 2 Sr, edges with 3 Sr, 4 Y and 2 Au, and corners with 2 Sr, 4 Y and 3 Au. Through its 6 Se, Y shares edges with 4 Sr, 4 Y and 2 Au, and corners with 4 Sr, 1 Y (Y–Se–Y 180°) and 2 Au. Through its 4 Se, Au shares edges with 2 Sr, 2 Y and 1 Au, and corners with 3 Sr, 2 Y and 5 Au (Au–Se–Au 96 to 180°).", "No lower state came from starting with parallel spins.", "The band gap is direct, at Γ.", "With spin–orbit coupling any gap is at most 0.05 eV.", "In r²SCAN+rVV10, a gap as narrow as this crystal's is often half the real one, or less."], "on_the_method": {"known_error": "On compounds with a large volume per atom in our tests, it missed measured formation enthalpies by 0.06 eV per atom and volumes by 1.7% on average. Its competing phases and elements may have used any of our builds. Put on one zero, their energies agreed within 0.13 meV per atom in nine of ten, but about one magnetic run in fifty ended in another state."}}, "run_times": {"relaxation_and_ground_state": ["The learned potential PET-MAD, first guess at the structure, which DFT may not use (12 atoms): 13 s on 4 vCPUs (AMD EPYC).", "r²SCAN+rVV10 single point, 2 runs (12 atoms): 19 s (36 k-points, spin-polarised) and 29 s (96 k-points) on 4 vCPUs (Intel Xeon).", "r²SCAN+rVV10 single point, 4 runs (12 atoms): from 11 s (120 k-points, spin-polarised, light settings) to 36 s (288 k-points) on 16 vCPUs, summing to 77 s.", "r²SCAN+rVV10 relaxation, 2 runs (12 atoms): 8 s (144 k-points, 2 steps) and 11 s (80 k-points, 5 steps) on 16 vCPUs (AMD EPYC).", "r²SCAN+rVV10 single point with band energies, 2 runs (12 atoms, 160 k-points): 6 s (bands at 5 k-points) and 33 s (bands at 225 k-points) on 16 vCPUs.", "r²SCAN+rVV10+SOC single point with band energies (12 atoms, 96 k-points, bands at 10 k-points): 50 s on 16 vCPUs (Intel Xeon).", "r²SCAN+rVV10+SOC single point with density of states (12 atoms, 80 k-points, 640-point k-mesh for the density of states): 8.3 min on 16 vCPUs (Intel Xeon).", "Together these used 3.1 vCPU-hours."]}}